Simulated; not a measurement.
{"material": "NaTaO₃/SrSnO₃ on GdScO₃(001)", "family": "junctions of perovskite oxides", "design": {"substrate": "GdScO3", "face": "001", "first": "NaTaO3", "second": "SrSnO3"}, "junction": "NaTaO₃/SrSnO₃ on GdScO₃(001)", "structure": "perovskite", "substrate": "GdScO₃", "face": "(001)", "method": {"program": "dft", "version": "0.2.0 for most permittivities and relaxations of superlattices", "settings": "PAW at 520 eV. Each layer is relaxed in r²SCAN as a strained bulk crystal. Its band edges are those of a dielectric-dependent hybrid, which is PBE0 with its share of exact exchange set once to the inverse of the layer's electronic permittivity in r²SCAN. r²SCAN adds the shifts from a finer k-mesh and from spin–orbit coupling. The potentials at the atoms of an r²SCAN superlattice line up the two layers, whose middles are held while the interfaces relax, and the barriers are the mean of its two interfaces'."}, "check_against_measurements": {"summary": "The barrier for holes was compared with five measured junctions (Schafranek et al., 2011; Treske et al., 2015; Baniecki et al., 2017; Kim et al., 2019; Hoffmann et al., 2026), which are too few for a verdict. Two of the five are photoemission values that their authors think 0.3 and 0.4 eV too small, and two more junctions were left out since laboratories disagree. Its mean error was 0.58 eV in a value, more than the measured values' mean size of 0.34 eV, and 0.43 eV in a change between two junctions, which beats predicting no change (0.73 eV) only through one of the five. Two barriers calculated as 1.1 eV were measured as 0.16 and 0.30 eV, and one calculated as −0.54 eV as 0.15 eV. HSE06, which hadn't been chosen beforehand, did better on the same five, with 0.37 eV in a value and 0.16 eV in a change. The barrier for electrons did worse than predicting no change, with a mean error of 1.2 eV on six junctions, whose values were derived from valence offsets and gaps, or from tunnelling fits that their authors call underestimates (Kim et al., 2017 and 2019; Cho et al., 2021). Alloys and the gaps are unchecked.", "properties": {"barrier for holes": {"bar": "missed, with too few cases, an error in a change of 0.43 eV, against a bar of 0.35 and 0.73 for predicting no change, and an error in a value of 0.58 eV, against a bar of 0.17", "least_change_taken_as_resolved": "0.75 eV"}}, "failed": {"barrier for electrons": "an error in a change of 0.83 eV, against a bar of 0.13 and 0.27 for predicting no change"}}, "warnings": "An alloy is one small ordered cell, the interfaces are undoped, and the atoms don't vibrate. Whether a layer could be grown, or would relax its strain, separate or take another structure, is untested. Each bulk layer keeps a centre of inversion, so a ferroelectric is calculated unpolarised. The superlattice's free planes can polarise. In five junctions with a titanate, barring their moves in the plane changed the r²SCAN line-up by up to 0.05 eV. Relaxed in the DFT code's r²SCAN, eleven alloys' lattice constants lay from 0.1% below to 0.8% above the interpolated ones, so an alloy's strains can be out by that much. Two B cations in equal amounts are in rock-salt order, whose gap may be far from a random alloy's. The layers share an AO plane at one interface and a BO₂ plane at the other, and the barriers are the mean of the two. Those planes leave no charge even where the cations' valences differ, so any electron gas is left out.", "definitions": "The barrier for electrons is the second layer's conduction edge less the first's, and that for holes is the first's valence edge less the second's. Of the four methods, the last is the result, and the only one that the check against measurements speaks of. The substrate only sets the lattice in the plane. Strain is positive under tension, against a lattice that in an alloy is interpolated linearly between calculated ones.", "barriers_from_the_first_layer_into_the_second_eV": {"r²SCAN": {"electrons": -0.203, "holes": 0.081}, "HSE06": {"electrons": -0.362, "holes": 0.213}, "dielectric-dependent hybrid": {"electrons": -0.262, "holes": 0.482}, "that hybrid with spin–orbit coupling": {"electrons": -0.139, "holes": 0.477}}, "calculated_alignment": "staggered (type II)", "layers": [{"material": "NaTaO₃", "is_an_ordered_model_of_an_alloy": false, "strains_along_the_cell_vectors_in_the_plane_percent": [2.02, 2.02], "principal_strains_in_the_plane_percent": [2.02, 2.02], "strain_along_the_growth_percent": -0.45, "mean_bonds_A": {"Ta–O": 1.991}, "mean_B_O_B_angles_degrees": {"in the plane": 163.4, "across the plane": 157.0}, "electronic_permittivity_r2scan": 4.76, "share_of_exact_exchange": 0.21, "orbitals_of_the_edges_r2scan": {"valence": {"O 2p": 0.999}, "conduction": {"O 2p": 0.023, "Ta 5d": 0.973}}, "gap_eV": {"r²SCAN": 2.913, "HSE06": 3.877, "dielectric-dependent hybrid": 4.274, "that hybrid with spin–orbit coupling": 4.162}, "structure_before_relaxing_A": {"symbols": ["O", "O", "O", "O", "O", "O", "O", "O", "O", "O", "O", "O", "Ta", "Ta", "Ta", "Ta", "Na", "Na", "Na", "Na"], "cell": [[5.601, 0.0, 0.0], [0.0, 5.601, 0.0], [0.0, 0.0, 7.672299]], "positions": [[1.260225, 1.540275, -0.191784], [4.060725, 1.260225, 0.191784], [1.540275, 4.340775, -0.191784], [4.340775, 4.060725, 0.191784], [0.280085, 0.0, 1.918075], [2.520415, 2.8005, 1.918075], [1.260225, 1.540275, 4.027933], [4.060725, 1.260225, 3.644366], [1.540275, 4.340775, 4.027933], [4.340775, 4.060725, 3.644366], [-0.280085, 0.0, 5.754224], [3.080585, 2.8005, 5.754224], [0.0, 0.0, 0.0], [2.8005, 2.8005, 0.0], [0.0, 0.0, 3.83615], [2.8005, 2.8005, 3.83615], [2.8005, 0.0, 1.918075], [0.0, 2.8005, 1.918075], [2.8005, 0.0, 5.754224], [0.0, 2.8005, 5.754224]]}, "structure_after_relaxing_A": {"symbols": ["O", "O", "O", "O", "O", "O", "O", "O", "O", "O", "O", "O", "Ta", "Ta", "Ta", "Ta", "Na", "Na", "Na", "Na"], "cell": [[5.601, 0.0, 0.0], [0.0, 5.601, 0.0], [0.0, 0.0, 7.729852]], "positions": [[1.336315, 1.463524, 7.455455], [4.136815, 1.336976, 0.274397], [1.464185, 4.264024, 7.455455], [4.264685, 4.137476, 0.274397], [0.392176, 0.026756, 1.932463], [2.408324, 2.827256, 1.932463], [1.336315, 1.463524, 4.139323], [4.136815, 1.336976, 3.590529], [1.464185, 4.264024, 4.139323], [4.264685, 4.137476, 3.590529], [5.208824, -0.026756, 5.797389], [3.192676, 2.773744, 5.797389], [0.0, 0.0, 0.0], [2.8005, 2.8005, 0.0], [0.0, 0.0, 3.864926], [2.8005, 2.8005, 3.864926], [2.840481, -0.05126, 1.932463], [-0.039981, 2.74924, 1.932463], [2.760519, 0.05126, 5.797389], [0.039981, 2.85176, 5.797389]]}}, {"material": "SrSnO₃", "is_an_ordered_model_of_an_alloy": false, "strains_along_the_cell_vectors_in_the_plane_percent": [-2.13, -2.13], "principal_strains_in_the_plane_percent": [-2.13, -2.13], "strain_along_the_growth_percent": 2.54, "mean_bonds_A": {"Sn–O": 2.045}, "mean_B_O_B_angles_degrees": {"in the plane": 154.7, "across the plane": 176.9}, "electronic_permittivity_r2scan": 3.93, "share_of_exact_exchange": 0.254, "orbitals_of_the_edges_r2scan": {"valence": {"O 2p": 0.987, "Sr 4p": 0.009}, "conduction": {"O 2s": 0.254, "O 2p": 0.148, "Sn 5s": 0.511, "Sr 4s": 0.007, "Sr 5s": 0.08}}, "gap_eV": {"r²SCAN": 2.791, "HSE06": 3.727, "dielectric-dependent hybrid": 4.494, "that hybrid with spin–orbit coupling": 4.499}, "structure_before_relaxing_A": {"symbols": ["O", "O", "O", "O", "O", "O", "O", "O", "O", "O", "O", "O", "Sn", "Sn", "Sn", "Sn", "Sr", "Sr", "Sr", "Sr"], "cell": [[5.601, 0.0, 0.0], [0.0, 5.601, 0.0], [0.0, 0.0, 8.199325]], "positions": [[1.260225, 1.540275, -0.204972], [4.060725, 1.260225, 0.204972], [1.540275, 4.340775, -0.204972], [4.340775, 4.060725, 0.204972], [0.280066, 0.0, 2.049831], [2.520434, 2.8005, 2.049831], [1.540275, 1.260225, 4.304634], [4.340775, 1.540275, 3.894691], [1.260225, 4.060725, 4.304634], [4.060725, 4.340775, 3.894691], [-0.280066, 0.0, 6.149494], [3.080566, 2.8005, 6.149494], [0.0, 0.0, 0.0], [2.8005, 2.8005, 0.0], [0.0, 0.0, 4.099663], [2.8005, 2.8005, 4.099663], [2.8005, 0.0, 2.049831], [0.0, 2.8005, 2.049831], [2.8005, 0.0, 6.149494], [0.0, 2.8005, 6.149494]]}, "structure_after_relaxing_A": {"symbols": ["O", "O", "O", "O", "O", "O", "O", "O", "O", "O", "O", "O", "Sn", "Sn", "Sn", "Sn", "Sr", "Sr", "Sr", "Sr"], "cell": [[5.601, 0.0, 0.0], [0.0, 5.601, 0.0], [0.0, -0.017054, 8.299272]], "positions": [[1.086829, 1.696645, 8.265345], [3.887329, 1.086801, 0.033927], [1.713671, 4.497145, 8.265345], [4.514171, 3.887301, 0.033927], [0.055596, -0.004263, 2.074818], [2.744904, 2.796237, 2.074818], [1.713671, 1.078274, 4.183563], [4.514171, 1.705172, 4.115709], [1.086829, 3.878774, 4.183563], [3.887329, 4.505672, 4.115709], [5.545404, -0.01279, 6.224454], [2.856096, 2.78771, 6.224454], [0.0, 0.0, -0.0], [2.8005, 2.8005, 0.0], [-0.0, -0.008527, 4.149636], [2.8005, 2.791973, 4.149636], [2.789943, -0.004263, 2.074818], [0.010557, 2.796237, 2.074818], [2.811057, -0.01279, 6.224454], [-0.010557, 2.78771, 6.224454]]}}], "superlattice": {"thicknesses_A": {"NaTaO₃": 21.3, "SrSnO₃": 27.0}, "atoms_held": [1, 3, 6, 8, 11, 14, 17, 20, 23, 26, 29, 31, 34, 36, 39, 42, 45, 48, 51, 53, 56, 59, 63, 66, 70, 73, 76, 79, 82, 85, 89, 92, 95, 98, 102, 105, 108, 111, 115, 118], "structure_before_relaxing_A": {"symbols": ["O", "O", "O", "O", "O", "O", "O", "O", "O", "O", "O", "O", "O", "O", "O", "O", "O", "O", "O", "O", "O", "O", "O", "O", "O", "O", "O", "O", "O", "O", "O", "O", "O", "Ta", "Ta", "Ta", "Ta", "Ta", "Ta", "Ta", "Ta", "Ta", "Ta", "Ta", "Na", "Na", "Na", "Na", "Na", "Na", "Na", "Na", "Na", "Na", "Na", "O", "O", "O", "O", "O", "O", "O", "O", "O", "O", "O", "O", "O", "O", "O", "O", "O", "O", "O", "O", "O", "O", "O", "O", "O", "O", "O", "O", "O", "O", "O", "O", "O", "O", "O", "O", "O", "O", "O", "Sn", "Sn", "Sn", "Sn", "Sn", "Sn", "Sn", "Sn", "Sn", "Sn", "Sn", "Sn", "Sn", "Sr", "Sr", "Sr", "Sr", "Sr", "Sr", "Sr", "Sr", "Sr", "Sr", "Sr", "Sr", "Sr"], "cell": [[5.601, 0.0, 0.0], [0.0, 5.601, 0.0], [0.0, -0.055426, 48.229727]], "positions": [[1.336315, 1.408098, 47.95533], [1.336315, 1.463524, 7.455455], [1.336315, 1.463524, 15.185307], [4.136815, 1.336976, 8.004249], [4.136815, 1.336976, 15.734101], [1.464185, 4.208598, 47.95533], [1.464185, 4.264024, 7.455455], [1.464185, 4.264024, 15.185307], [4.264685, 4.137476, 8.004249], [4.264685, 4.137476, 15.734101], [0.392176, 0.026756, 1.932463], [0.392176, 0.026756, 9.662315], [0.392176, 0.026756, 17.392167], [2.408324, 2.827256, 1.932463], [2.408324, 2.827256, 9.662315], [2.408324, 2.827256, 17.392167], [1.336315, 1.463524, 4.139323], [1.336315, 1.463524, 11.869175], [1.336315, 1.463524, 19.599027], [4.136815, 1.336976, 3.590529], [4.136815, 1.336976, 11.320381], [4.136815, 1.336976, 19.050233], [1.464185, 4.264024, 4.139323], [1.464185, 4.264024, 11.869175], [1.464185, 4.264024, 19.599027], [4.264685, 4.137476, 3.590529], [4.264685, 4.137476, 11.320381], [4.264685, 4.137476, 19.050233], [5.208824, 5.574244, 5.797389], [5.208824, 5.574244, 13.527241], [3.192676, 2.773744, 5.797389], [3.192676, 2.773744, 13.527241], [3.192676, 2.773744, 21.257093], [0.0, -0.0, -0.0], [0.0, -0.0, 7.729852], [0.0, -0.0, 15.459704], [2.8005, 2.8005, 7.729852], [2.8005, 2.8005, 15.459704], [0.0, -0.0, 3.864926], [0.0, -0.0, 11.594778], [0.0, -0.0, 19.32463], [2.8005, 2.8005, 3.864926], [2.8005, 2.8005, 11.594778], [2.8005, 2.8005, 19.32463], [2.840481, 5.54974, 1.932463], [2.840481, 5.54974, 9.662315], [2.840481, 5.54974, 17.392167], [5.561019, 2.74924, 1.932463], [5.561019, 2.74924, 9.662315], [5.561019, 2.74924, 17.392167], [2.760519, 0.05126, 5.797389], [2.760519, 0.05126, 13.527241], [0.039981, 2.85176, 5.797389], [0.039981, 2.85176, 13.527241], [0.039981, 2.85176, 21.257093], [1.086829, 1.709435, 23.297984], [1.086829, 1.692381, 31.597256], [1.086829, 1.675327, 39.896528], [3.887329, 1.082537, 23.365838], [3.887329, 1.065483, 31.66511], [3.887329, 1.048429, 39.964382], [3.887329, 1.086801, 0.033927], [1.713671, 4.509935, 23.297984], [1.713671, 4.492881, 31.597256], [1.713671, 4.475827, 39.896528], [4.514171, 3.883037, 23.365838], [4.514171, 3.865983, 31.66511], [4.514171, 3.848929, 39.964382], [4.514171, 3.887301, 0.033927], [0.055596, -0.008527, 25.406729], [0.055596, -0.025581, 33.706001], [0.055596, -0.042635, 42.005273], [2.744904, 2.791973, 25.406729], [2.744904, 2.774919, 33.706001], [2.744904, 2.757865, 42.005273], [1.713671, 1.07401, 27.515474], [1.713671, 1.056956, 35.814746], [1.713671, 1.039902, 44.114018], [4.514171, 1.700908, 27.44762], [4.514171, 1.683854, 35.746892], [4.514171, 1.6668, 44.046164], [1.086829, 3.87451, 27.515474], [1.086829, 3.857456, 35.814746], [1.086829, 3.840402, 44.114018], [3.887329, 4.501408, 27.44762], [3.887329, 4.484354, 35.746892], [3.887329, 4.4673, 44.046164], [5.545404, 0.0, 21.257093], [5.545404, -0.017054, 29.556365], [5.545404, -0.034108, 37.855637], [5.545404, -0.051162, 46.154909], [2.856096, 2.783446, 29.556365], [2.856096, 2.766392, 37.855637], [2.856096, 2.749338, 46.154909], [-0.0, -0.004264, 23.331911], [-0.0, -0.021318, 31.631183], [-0.0, -0.038372, 39.930455], [2.8005, 2.796236, 23.331911], [2.8005, 2.779182, 31.631183], [2.8005, 2.762128, 39.930455], [2.8005, 2.8005, 0.0], [-0.0, -0.012791, 27.481547], [-0.0, -0.029845, 35.780819], [-0.0, -0.046899, 44.080091], [2.8005, 2.787709, 27.481547], [2.8005, 2.770655, 35.780819], [2.8005, 2.753601, 44.080091], [2.789943, -0.008527, 25.406729], [2.789943, -0.025581, 33.706001], [2.789943, -0.042635, 42.005273], [0.010557, 2.791973, 25.406729], [0.010557, 2.774919, 33.706001], [0.010557, 2.757865, 42.005273], [2.811057, 0.0, 21.257093], [2.811057, -0.017054, 29.556365], [2.811057, -0.034108, 37.855637], [2.811057, -0.051162, 46.154909], [5.590443, 2.783446, 29.556365], [5.590443, 2.766392, 37.855637], [5.590443, 2.749338, 46.154909]]}, "structure_after_relaxing_A": {"symbols": ["O", "O", "O", "O", "O", "O", "O", "O", "O", "O", "O", "O", "O", "O", "O", "O", "O", "O", "O", "O", "O", "O", "O", "O", "O", "O", "O", "O", "O", "O", "O", "O", "O", "Ta", "Ta", "Ta", "Ta", "Ta", "Ta", "Ta", "Ta", "Ta", "Ta", "Ta", "Na", "Na", "Na", "Na", "Na", "Na", "Na", "Na", "Na", "Na", "Na", "O", "O", "O", "O", "O", "O", "O", "O", "O", "O", "O", "O", "O", "O", "O", "O", "O", "O", "O", "O", "O", "O", "O", "O", "O", "O", "O", "O", "O", "O", "O", "O", "O", "O", "O", "O", "O", "O", "O", "Sn", "Sn", "Sn", "Sn", "Sn", "Sn", "Sn", "Sn", "Sn", "Sn", "Sn", "Sn", "Sn", "Sr", "Sr", "Sr", "Sr", "Sr", "Sr", "Sr", "Sr", "Sr", "Sr", "Sr", "Sr", "Sr"], "cell": [[5.601, 0.0, 0.0], [0.0, 5.601, 0.0], [0.0, -0.055426, 48.229727]], "positions": [[1.203671, 1.450359, 47.923363], [1.336315, 1.463524, 7.455455], [1.300216, 1.509748, 15.180259], [4.136815, 1.336976, 8.004249], [4.096297, 1.309767, 15.714721], [1.542975, 4.303848, 47.910888], [1.464185, 4.264024, 7.455455], [1.498334, 4.312375, 15.219593], [4.264685, 4.137476, 8.004249], [4.301548, 4.111312, 15.736603], [0.341047, 0.043517, 1.909204], [0.392176, 0.026756, 9.662315], [0.352146, 0.109729, 17.393994], [2.432061, 2.876141, 1.95561], [2.408324, 2.827256, 9.662315], [2.438588, 2.811264, 17.393817], [1.290736, 1.505077, 4.119738], [1.336315, 1.463524, 11.869175], [1.279292, 1.533965, 19.608777], [4.092483, 1.287937, 3.596447], [4.136815, 1.336976, 11.320381], [4.046074, 1.25357, 19.159709], [1.51076, 4.318927, 4.127486], [1.464185, 4.264024, 11.869175], [1.559811, 4.370232, 19.499658], [4.326086, 4.088984, 3.61059], [4.264685, 4.137476, 11.320381], [4.331045, 4.079284, 19.054639], [5.212765, 5.586204, 5.797201], [5.208824, 5.574244, 13.527241], [3.180959, 2.780002, 5.798664], [3.192676, 2.773744, 13.527241], [3.102164, 2.860634, 21.263414], [0.013279, -0.038813, -0.008828], [0.0, 0.0, 7.729852], [-0.016606, -0.050901, 15.462216], [2.8005, 2.8005, 7.729852], [2.783172, 2.744719, 15.456082], [0.009797, -0.084978, 3.873987], [0.0, 0.0, 11.594778], [-0.037949, 0.014153, 19.331963], [2.799125, 2.712872, 3.845282], [2.8005, 2.8005, 11.594778], [2.768118, 2.839935, 19.344922], [2.824785, 5.438576, 1.950384], [2.840481, 5.54974, 9.662315], [2.794278, 5.512245, 17.364557], [5.593953, 2.660647, 1.949193], [5.561019, 2.74924, 9.662315], [5.563476, 2.691544, 17.372895], [2.774034, 0.006764, 5.804601], [2.760519, 0.05126, 13.527241], [0.026129, 2.802575, 5.79988], [0.039981, 2.85176, 13.527241], [-0.041077, 2.922604, 21.44384], [1.142343, 1.670713, 23.066321], [1.086829, 1.692381, 31.597256], [1.085446, 1.678345, 39.882494], [3.907718, 1.132584, 23.451676], [3.887329, 1.065483, 31.66511], [3.895229, 1.057323, 39.989881], [4.020397, 1.119077, 0.098958], [1.677912, 4.503003, 23.262761], [1.713671, 4.492881, 31.597256], [1.716467, 4.479143, 39.88025], [4.439226, 3.974828, 23.595364], [4.514171, 3.865983, 31.66511], [4.507488, 3.857112, 39.986972], [4.446919, 3.976114, 0.091094], [0.186347, 0.101325, 25.412905], [0.055596, -0.025581, 33.706001], [0.127214, -0.059276, 42.009571], [2.60294, 2.724372, 25.413237], [2.744904, 2.774919, 33.706001], [2.674318, 2.750108, 42.01079], [1.716937, 1.071715, 27.614426], [1.713671, 1.056956, 35.814746], [1.687233, 1.061893, 44.194993], [4.502305, 1.688256, 27.430817], [4.514171, 1.683854, 35.746892], [4.511301, 1.657682, 43.968543], [1.090635, 3.878014, 27.536801], [1.086829, 3.857456, 35.814746], [1.112566, 3.864485, 44.200318], [3.914553, 4.475235, 27.364931], [3.887329, 4.484354, 35.746892], [3.892118, 4.462014, 43.978639], [5.343385, -0.127334, 21.260544], [5.500917, -0.035914, 29.557429], [5.545404, -0.034108, 37.855637], [5.386696, -0.07144, 46.170082], [2.892327, 2.821351, 29.557488], [2.856096, 2.766392, 37.855637], [3.032914, 2.717241, 46.145914], [-0.013466, 0.018901, 23.347327], [0.0, -0.021318, 31.631183], [0.004671, -0.03589, 39.932072], [2.799723, 2.823159, 23.347995], [2.8005, 2.779182, 31.631183], [2.796812, 2.765215, 39.931918], [2.794372, 2.761878, -0.02275], [0.011892, -0.01, 27.48128], [0.0, -0.029845, 35.780819], [-0.009286, -0.047729, 44.083164], [2.793245, 2.779744, 27.48147], [2.8005, 2.770655, 35.780819], [2.811541, 2.752655, 44.083303], [2.790531, -0.009787, 25.410118], [2.789943, -0.025581, 33.706001], [2.778838, -0.026234, 42.004978], [0.015572, 2.777773, 25.41509], [0.010557, 2.774919, 33.706001], [0.023882, 2.775207, 42.003333], [2.749601, 0.127595, 21.382372], [2.834006, -0.043392, 29.56022], [2.811057, -0.034108, 37.855637], [2.813854, -0.054785, 46.150221], [5.588811, 2.775137, 29.552209], [5.590443, 2.766392, 37.855637], [5.594107, 2.741808, 46.150652]]}}, "run_times": ["r²SCAN relaxation of a strained layer in the DFT code, 4 runs (20 atoms): 27 to 118 s each on 16 vCPUs (AMD EPYC, Intel Xeon).", "r²SCAN bands and permittivity of a strained layer in the DFT code, 2 runs (20 atoms): 60 to 147 s each on 16 vCPUs (AMD EPYC, Intel Xeon).", "r²SCAN, HSE06, dielectric-dependent hybrid and spin–orbit levels of a strained layer in the DFT code, 2 runs (20 atoms): 120 to 150 s each on 16 vCPUs (AMD EPYC, Intel Xeon).", "r²SCAN relaxation of the superlattice (120 atoms): 437 s on 16 vCPUs (Intel Xeon)."]}